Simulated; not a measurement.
{"title": "On CoCl₂(10-14) with one added CoCl₂ unit, one Co atom takes 2 py", "sort": "ligand addition", "process": "A model of a step in thermal atomic layer etching. Materials and reagents are varied systematically, so this pair needn't be a known or workable etch.", "surface": "CoCl₂(10-14) with one added CoCl₂ unit. The reacting atom is the added Co. As prepared it has 4 Cl as neighbours, of which 1 Cl is terminal. But the starting surface here is a rebuilt form that a search found, 0.15 eV below the prepared one in r²SCAN+rVV10, in which the Co atom has moved 2.9 Å and has 4 Cl as neighbours.", "notation": "Each energy is that of its equation's right side less the left, so it's negative where energy is released. What isn't in square brackets is a gas. py is pyridine.", "series": [{"series": "On chlorides, heavier halides and chlorinated surfaces, a metal atom takes 2 py", "what_changes": "the surface", "here": "CoCl₂(10-14) with one added CoCl₂ unit"}, {"series": "On CoCl₂(10-14) with one added CoCl₂ unit, one Co atom takes 2 of a neutral base", "what_changes": "the ligand", "here": "py"}, {"series": "On CoCl₂(10-14) with one added CoCl₂ unit, one Co atom takes one py after another", "what_changes": "their number", "here": 2}], "method": {"slab": "The slab was cut from the crystal, at r²SCAN+rVV10's lattice, as a stoichiometric and nonpolar one whose ending the learned potential PET-MAD chose. Both its sides were relaxed in r²SCAN+rVV10 before its lowest atoms were held. One formula unit was then put on top, in the lowest place that the potential found, as a model of a rough surface. Its ions start in high spin, all parallel. The searches for lower electronic states keep that order, and no Hubbard U is used. For this record DFT relaxed all but the 18 held atoms of the slab's 75 (Co₂₅Cl₅₀), in a periodic cell of 12.70 by 12.70 Å at 67° (1.49 nm²) that is 30 Å high.", "dft": "Plane-wave PAW DFT in our DFT code, with a cutoff of 570 eV (around which the plane waves fade out), the Γ point alone, Gaussian smearing of 0.02 eV and a dipole correction. Each gas is one molecule in a box, at the same cutoff. Structures were converged on r²SCAN+rVV10's own forces, to 0.03 eV/Å unless a doubt says otherwise, by our optimiser, in which a learned potential only chooses the next point. Each energy is then a single point with a search for lower electronic states, magnetic ones included. The values in HSE06-D3(BJ), rev-vdW-DF2, RPBE and ωB97M-V are such single points on r²SCAN+rVV10's structures, and not those methods' own minima or saddles. RPBE has no dispersion term, so can put a state that dispersion binds, as it does a large adsorbed molecule, far too high.", "search": "Each changed surface was searched with the potential PET-MAD-S 1.6, learned from r²SCAN without spin, with D3(BJ) added, in 288 to 480 relaxations from random starts, short hot dynamics, ligands placed anew and hops of anions. That potential was shown Mg in place of Co, and Zn for the reacting atom. The lowest forms were then annealed and ranked again by a second learned potential, for further starts. Only forms in which every ligand is whole and bonded to the reacting atom, and no other metal atom has moved by over 1.6 Å, were counted. Those counts include a deeper search, from new starts and with more moves of anions, for the surface with 2 py on its Co atom and the surface without its Co atom and 2 Cl. The vacancy was also searched without the limit on moves, which gained 0.1 eV at most. More starts were then made from these states' forms and their relatives' (with other ligands, or more or fewer, on this slab or a like one), and most were first relaxed and ranked with a second learned potential. Such a start led DFT to the given form of [the starting surface]. This record's counts and times leave out that ranking, and the starts that weren't kept. Molecules' shapes and spins were searched with the learned potential OrbMol-v2. DFT relaxed the lowest one or few of each, and its own lowest is given. A lower form may exist.", "crystal": "The bulk crystal is CoCl₂ in the space group R-3m, relaxed in r²SCAN+rVV10, with a 7×7×7 mesh of k-points. It starts as a ferromagnet, and its largest moment in μB ends at 2.7 in HSE06-D3(BJ), 2.5 in RPBE, 2.5 in rev-vdW-DF2, 2.6 in r²SCAN+rVV10 and 2.7 in ωB97M-V."}, "known_errors": ["This sort of step hasn't been checked against measurements on surfaces.", "A search with twice the effort and another seed led DFT to a form of one of the changed surfaces over 0.1 eV lower in 11 of 46 repeated cases (by up to 1.33 eV). Those repeats were made without any deeper search. On halides, slabs with 1.5 to 2.1 times the atoms changed 12 cases' energies by 0.076 eV on average (2.1% of their mean size), and by at most 0.22. VASP, on the same structures and where it found the same total moments, changed 26 cases' energies by 0.035 eV on average (1.3% of their mean size), and by at most 0.18. A finer k-mesh changed 24 cases' energies by 0.007 eV on average (0.2% of their mean size), and by at most 0.08.", "With two or more ligands on the atom, one search alone can miss a far lower form. ", "Molecules and crystals passed our check of the changes between like cases, against measured or tabulated enthalpies, which include the vibrations that these energies lack. r²SCAN+rVV10's mean errors, with their shares of the enthalpies' mean size, were 0.17 eV (5%) for 19 sublimations of halides, 0.10 eV (9%) for 13 gaseous dimers and adducts, 0.31 eV (33%) for 9 gas reactions that each exchange two to four F for Cl (half of it from InF₃ alone) and 0.33 eV (35%) for 4 reactions that form gaseous acetylacetonates. In the first two groups its values mostly lie above the enthalpies. On r²SCAN+rVV10's structures the four shares were 4, 8, 50 and 52% in HSE06-D3(BJ); 11, 10, 39 and 46% in rev-vdW-DF2; 43, 42, 41 and 53% in RPBE; 4, 5, 35 and 24% in ωB97M-V.", "Energies are electronic ones, extrapolated to no smearing, with no zero-point, thermal or entropy terms and no spin–orbit coupling. They hold for this slab and coverage, and the slab's size wasn't varied for this case.", "These are differences between minima. No barrier was calculated, nor any decomposition of the ligands, and each gas is the one written molecule, though some would condense or form larger ones."], "values": [{"quantity": "energy to take up the last ligand", "definition": "[the surface with 1 py on its Co atom] + pyridine → [the surface with 2 py on its Co atom]", "eV": {"r²SCAN+rVV10": -0.82, "HSE06-D3(BJ)": -0.76, "rev-vdW-DF2": -0.7, "RPBE": -0.23, "ωB97M-V": -0.84}, "agreement": "The 4 methods with dispersion agree on the sign, and span 0.14 eV, or 17% of r²SCAN+rVV10's value. RPBE, without dispersion, has the same sign as r²SCAN+rVV10."}, {"quantity": "energy for the atom to leave with its ligands", "definition": "[the surface with 2 py on its Co atom] → [the surface without its Co atom and 2 Cl] + CoCl₂(py)₂", "eV": {"r²SCAN+rVV10": 1.68, "HSE06-D3(BJ)": 1.66, "rev-vdW-DF2": 1.44, "RPBE": -0.15, "ωB97M-V": 1.81}, "agreement": "The 4 methods with dispersion agree on the sign, and span 0.37 eV, or 22% of r²SCAN+rVV10's value. RPBE, without dispersion, has the opposite sign to r²SCAN+rVV10."}, {"quantity": "energy for the atom to leave as its plain halide", "definition": "[the starting surface] → [the surface without its Co atom and 2 Cl] + CoCl₂", "eV": {"r²SCAN+rVV10": 1.56, "HSE06-D3(BJ)": 1.38, "rev-vdW-DF2": 1.44, "RPBE": 0.37, "ωB97M-V": 1.33}, "agreement": "The 4 methods with dispersion agree on the sign, and span 0.23 eV, or 15% of r²SCAN+rVV10's value. RPBE, without dispersion, has the same sign as r²SCAN+rVV10."}, {"quantity": "energy of the whole removal from this site", "definition": "[the starting surface] + 2 pyridine → [the surface without its Co atom and 2 Cl] + CoCl₂(py)₂", "eV": {"r²SCAN+rVV10": -1.17, "HSE06-D3(BJ)": -1.24, "rev-vdW-DF2": -1.02, "RPBE": -1.36, "ωB97M-V": -1.24}, "agreement": "The 4 methods with dispersion agree on the sign, and span 0.22 eV, or 19% of r²SCAN+rVV10's value. RPBE, without dispersion, has the same sign as r²SCAN+rVV10."}, {"quantity": "energy of the whole removal from the bulk crystal", "definition": "[one Co atom's share of the bulk crystal] + 2 pyridine → CoCl₂(py)₂", "eV": {"r²SCAN+rVV10": -0.43, "HSE06-D3(BJ)": -0.27, "rev-vdW-DF2": -0.57, "RPBE": -0.96, "ωB97M-V": -0.2}, "agreement": "The 4 methods with dispersion agree on the sign, and span 0.37 eV, or 86% of r²SCAN+rVV10's value. RPBE, without dispersion, has the same sign as r²SCAN+rVV10."}], "notes": ["With 2 py, a form with a ligand on a neighbouring atom may lie lower.", "In rev-vdW-DF2 a slab has next to no gap where r²SCAN+rVV10 gives it one, so those values are less sure.", "HSE06-D3(BJ)'s values are less sure, since the program warned of the starting surface, the surface with 1 py on its Co atom, the surface with 2 py on its Co atom and the surface without its Co atom and 2 Cl (dispersion reference change).", "D3's coefficients for Co switch near these structures, by a step of about 0.05 eV for each such atom, so HSE06-D3(BJ)'s values, and any that build on them, are less sure."], "states": {"about": "All of these are r²SCAN+rVV10's, unless a key names another method. An atom's number is its place in the cell, and a bonded neighbour is any atom within about 1.3 times the sum of the covalent radii. Atoms' moments are Hirshfeld's. A slab's gap and edges are those of the whole thin slab at its k-points, surface states and underside included, so they aren't the material's own. Where a molecule has no bound empty level, its LUMO is a state of its box. The dipole is the whole cell's, and is positive where its positive end is on top. Numbers differ from state to state. Positions are those of the reacting atom, its ligands and their bonded neighbours, or of the atoms around a vacancy, with the vacuum along +z.", "each": [{"state": "the starting surface", "formula": "Co₂₅Cl₅₀", "other_starts_relaxed_by_dft_lie_higher_by_eV": [0.15], "bonded_neighbours_Å": {"Co73": "Cl74 2.19, Cl75 2.19, Cl63 2.30, Cl45 2.39"}, "bonds_that_tie_it_to_the_surface_Å": {"Co73": [2.19, 2.19, 2.3, 2.39]}, "bader_charges_e": {"Co73": 1.1}, "moments_muB": {"cell": 75.0, "Co73": 2.51, "sizes on the other Co": "2.62 to 2.64"}, "gap_eV": {"r²SCAN+rVV10": 1.24, "HSE06-D3(BJ)": 3.71}, "band_edges_from_the_vacuum_eV": {"r²SCAN+rVV10": {"highest_filled": -6.59, "lowest_empty": -5.35}, "HSE06-D3(BJ)": {"highest_filled": -7.79, "lowest_empty": -4.08}}, "dipole_e_Å": -0.15, "positions_Å": "Cl45 9.24 -4.32 13.93; Cl63 7.39 -1.58 14.16; Co73 8.33 -3.00 15.70; Cl74 10.11 -1.91 16.36; Cl75 6.64 -4.23 16.36"}, {"state": "the surface with 1 py on its Co atom", "formula": "Co₂₅C₅H₅NCl₅₀", "other_starts_relaxed_by_dft_lie_higher_by_eV": [0.0, 0.0, 0.28], "bonded_neighbours_Å": {"Co73": "N76 1.98, Cl56 2.23, Cl74 2.23, Cl63 2.29"}, "bonds_that_tie_it_to_the_surface_Å": {"Co73": [2.23, 2.23, 2.29]}, "ligands'_bonds_to_metal_atoms_Å": ["py: N76–Co73 1.98"], "rise_from_its_starting_place_Å": 0.35, "bader_charges_e": {"Co73": 1.18, "N76": -1.33, "sum over the ligands": 0.14}, "moments_muB": {"cell": 75.0, "Co73": 2.58, "sizes on the other Co": "2.61 to 2.64"}, "gap_eV": {"r²SCAN+rVV10": 1.46, "HSE06-D3(BJ)": 3.88}, "dipole_e_Å": 0.61}, {"state": "the surface with 2 py on its Co atom", "formula": "Co₂₅C₁₀H₁₀N₂Cl₅₀", "other_starts_relaxed_by_dft_lie_higher_by_eV": [0.0, 0.05, 0.18], "bonded_neighbours_Å": {"Co73": "N76 2.02, N87 2.07, Cl56 2.25, Cl74 2.25"}, "bonds_that_tie_it_to_the_surface_Å": {"Co73": [2.25, 2.25]}, "ligands'_bonds_to_metal_atoms_Å": ["py: N76–Co73 2.02", "py: N87–Co73 2.07"], "rise_from_its_starting_place_Å": 0.98, "bader_charges_e": {"Co73": 1.23, "N76": -1.32, "N87": -1.3, "sum over the ligands": 0.19}, "moments_muB": {"cell": 75.0, "Co73": 2.58, "sizes on the other Co": "2.61 to 2.64"}, "gap_eV": {"r²SCAN+rVV10": 1.5, "HSE06-D3(BJ)": 3.57}, "band_edges_from_the_vacuum_eV": {"r²SCAN+rVV10": {"highest_filled": -4.4, "lowest_empty": -2.9}, "HSE06-D3(BJ)": {"highest_filled": -5.35, "lowest_empty": -1.78}}, "dipole_e_Å": 1.83, "positions_Å": "Cl56 6.68 -3.89 16.33; Co73 7.55 -1.85 16.69; Cl74 9.77 -1.77 16.32; N76 6.28 -0.28 16.66; C77 4.96 -0.50 16.57; C78 4.03 0.51 16.75; C79 4.49 1.81 16.98; C80 5.85 2.04 17.02; C81 6.72 0.97 16.86; H82 4.65 -1.52 16.34; H83 2.98 0.29 16.67; H84 3.79 2.62 17.10; H85 6.25 3.03 17.16; H86 7.80 1.10 16.86; N87 7.62 -1.93 18.76; C88 6.59 -2.47 19.43; C89 6.52 -2.48 20.81; C90 7.56 -1.91 21.53; C91 8.63 -1.35 20.84; C92 8.62 -1.38 19.46; H93 5.81 -2.91 18.82; H94 5.67 -2.93 21.30; H95 7.54 -1.90 22.61; H96 9.46 -0.90 21.36; H97 9.44 -0.98 18.87"}, {"state": "pyridine", "formula": "C₅H₅N", "bader_charges_e": {"N1": -1.24}}, {"state": "the surface without its Co atom and 2 Cl", "formula": "Co₂₄Cl₄₈", "other_starts_relaxed_by_dft_lie_higher_by_eV": [1.27], "bonded_neighbours_Å": {"Cl62": "Co15 2.32, Co17 2.32", "Cl45": "Co7 2.42, Co17 2.49, Co15 2.49", "Co17": "Cl62 2.32, Cl63 2.32, Cl47 2.35, Cl49 2.49, Cl45 2.49", "Co15": "Cl62 2.32, Cl72 2.32, Cl44 2.35, Cl60 2.49, Cl45 2.49", "Cl72": "Co10 2.32, Co15 2.32", "Co10": "Cl61 2.32, Cl72 2.32, Cl58 2.35, Cl60 2.49, Cl59 2.49"}, "moments_muB": {"cell": 72.0, "sizes on the other Co": "2.62 to 2.64"}, "gap_eV": {"r²SCAN+rVV10": 1.56, "HSE06-D3(BJ)": 3.9}, "dipole_e_Å": 0.01, "positions_Å": "Co10 17.50 11.90 13.64; Co15 14.56 9.95 13.64; Co17 11.62 8.00 13.64; Cl45 14.06 7.51 13.74; Cl62 12.31 10.15 14.15; Cl72 15.25 12.10 14.15"}, {"state": "CoCl₂(py)₂", "formula": "CoC₁₀H₁₀N₂Cl₂", "other_starts_relaxed_by_dft_lie_higher_by_eV": [0.41], "bonded_neighbours_Å": {"Co1": "N15 2.02, N4 2.02, Cl3 2.20, Cl2 2.20"}, "bader_charges_e": {"Co1": 1.21, "Cl2": -0.69, "Cl3": -0.69, "N4": -1.31, "N15": -1.31}, "moments_muB": {"molecule": 3.0, "Co1": 2.58, "Cl2": 0.14, "Cl3": 0.14}, "homo_lumo_gap_eV": {"r²SCAN+rVV10": 1.89, "HSE06-D3(BJ)": 3.67}, "positions_Å": "Co1 8.29 12.06 10.18; Cl2 6.12 11.89 9.92; Cl3 9.40 12.92 11.88; N4 8.99 10.17 10.02; C5 8.27 9.23 9.39; C6 8.71 7.92 9.25; C7 9.94 7.57 9.79; C8 10.69 8.54 10.45; C9 10.18 9.83 10.54; H10 7.30 9.55 9.02; H11 8.09 7.20 8.74; H12 10.32 6.56 9.70; H13 11.65 8.31 10.89; H14 10.70 10.62 11.07; N15 8.94 13.08 8.56; C16 8.20 13.14 7.45; C17 8.61 13.82 6.32; C18 9.84 14.48 6.34; C19 10.60 14.43 7.49; C20 10.12 13.73 8.59; H21 7.25 12.63 7.50; H22 7.98 13.84 5.44; H23 10.19 15.02 5.47; H24 11.56 14.93 7.56; H25 10.66 13.67 9.52"}, {"state": "CoCl₂", "formula": "CoCl₂", "bonded_neighbours_Å": {"Co1": "Cl2 2.06, Cl3 2.06"}, "bader_charges_e": {"Co1": 1.06, "Cl3": -0.53}, "moments_muB": {"molecule": 3.0, "Co1": 2.58, "Cl2": 0.21, "Cl3": 0.21}}]}, "run_times": ["r²SCAN+rVV10 relaxation in our DFT code, with the learned potential PET-MAD choosing the steps, 15 runs (72 to 97 atoms): 349 to 1,624 s each on 16 vCPUs (AMD EPYC, AMD EPYC 9755, Intel Xeon).", "r²SCAN+rVV10 single point in our DFT code, with a search for lower electronic states, 15 runs (72 to 97 atoms): 265 to 727 s each on 16 vCPUs (AMD EPYC, AMD EPYC 9755, Intel Xeon).", "search for low forms with the learned potential PET-MAD and D3(BJ), 7 runs (72 to 97 atoms): 703 to 2,194 s each on 16 vCPUs (AMD EPYC, Intel Xeon).", "search for low forms with the learned potential PET-MAD and D3(BJ) (75 atoms): 936 s on 32 vCPUs (AMD EPYC).", "rev-vdW-DF2 single point in our DFT code, with a search for lower electronic states, 5 runs (72 to 97 atoms): 110 to 640 s each on 16 vCPUs (AMD EPYC, AMD EPYC 9755, Intel Xeon).", "RPBE single point in our DFT code, with a search for lower electronic states, 5 runs (72 to 97 atoms): 76 to 450 s each on 16 vCPUs (AMD EPYC, AMD EPYC 9755, Intel Xeon).", "HSE06-D3(BJ) single point in our DFT code, with a search for lower electronic states, 4 runs (72 to 97 atoms): 45 to 47 s each on one H100.", "ωB97M-V single point in our DFT code, with a search for lower electronic states, 2 runs (72 to 75 atoms): 138 to 149 s each on one H100.", "anneals by molecular dynamics, and relaxations with a learned potential, and not DFT, 4 runs (72 to 97 atoms): 41 to 110 s each on one shared H100.", "HSE06-D3(BJ) single point in our DFT code, with a search for lower electronic states (86 atoms): 4,511 s on 16 vCPUs (Intel Xeon).", "a run of our DFT code that needed more memory, 2 runs (86 to 97 atoms): 3,861 to 9,295 s each on 16 vCPUs (Intel Xeon).", "ωB97M-V single point in our DFT code, with a search for lower electronic states, 2 runs (86 to 97 atoms): 3,989 to 6,995 s each on 32 vCPUs (AMD EPYC 9755, Intel Xeon).", "search for a molecule's low forms with the learned potential OrbMol-v2, 3 runs (3 to 25 atoms): 11 to 251 s each on 8 vCPUs (AMD EPYC, Intel Xeon).", "r²SCAN+rVV10 relaxation of a molecule in our DFT code, with the learned potential OrbMol-v2 choosing the steps, 4 runs (3 to 25 atoms): 84 to 480 s each on 16 vCPUs (AMD EPYC).", "r²SCAN+rVV10 single point of a molecule in our DFT code, with a search for lower electronic states, 2 runs (3 to 11 atoms): 74 to 79 s each on 8 vCPUs (AMD EPYC).", "rev-vdW-DF2 single point of a molecule in our DFT code, with a search for lower electronic states, 2 runs (3 to 11 atoms): 30 to 40 s each on 8 vCPUs (AMD EPYC).", "RPBE single point of a molecule in our DFT code, with a search for lower electronic states, 2 runs (3 to 11 atoms): 16 to 25 s each on 8 vCPUs (AMD EPYC).", "HSE06-D3(BJ) single point of a molecule in our DFT code, with a search for lower electronic states (11 atoms): 37 s on 8 vCPUs (AMD EPYC).", "ωB97M-V single point of a molecule in our DFT code, with a search for lower electronic states (11 atoms): 92 s on 8 vCPUs (AMD EPYC).", "ωB97M-V single point in our DFT code, with a search for lower electronic states (72 atoms): 126 s on one H200.", "r²SCAN+rVV10 single point of a molecule in our DFT code, with a search for lower electronic states, 2 runs (25 atoms): 148 to 240 s each on 16 vCPUs (AMD EPYC).", "rev-vdW-DF2 single point of a molecule in our DFT code, with a search for lower electronic states (25 atoms): 71 s on 16 vCPUs (AMD EPYC).", "RPBE single point of a molecule in our DFT code, with a search for lower electronic states (25 atoms): 60 s on 16 vCPUs (AMD EPYC).", "HSE06-D3(BJ) single point of a molecule in our DFT code, with a search for lower electronic states, 2 runs (3 to 25 atoms): 17 to 24 s each on one H200.", "ωB97M-V single point of a molecule in our DFT code, with a search for lower electronic states, 2 runs (3 to 25 atoms): 27 to 47 s each on one H200.", "r²SCAN+rVV10 single point of the bulk crystal in our DFT code, with a search for lower electronic states (3 atoms): 8 s on 16 vCPUs (AMD EPYC).", "rev-vdW-DF2 single point of the bulk crystal in our DFT code, with a search for lower electronic states (3 atoms): 6 s on 16 vCPUs (AMD EPYC).", "RPBE single point of the bulk crystal in our DFT code, with a search for lower electronic states (3 atoms): 6 s on 16 vCPUs (AMD EPYC).", "HSE06-D3(BJ) single point of the bulk crystal in our DFT code, with a search for lower electronic states (3 atoms): 100 s on 16 vCPUs (AMD EPYC).", "ωB97M-V single point of the bulk crystal in our DFT code, with a search for lower electronic states (3 atoms): 30 s on one H200."]}